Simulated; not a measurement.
{"formula": "C12H24CaCl2N6O7", "space_group": "C2", "property": "orbital make-up of the electronic states", "method": {"name": "r²SCAN+rVV10, with Löwdin's projections of the states", "program": "our DFT code", "known_error": "In our tests on 61 crystals, our DFT code and VASP agreed within 0.05 eV on a centre and 1 point on a share nine times in ten, but another choice of orbitals often changes a share by 10 to 60% of itself, and typically moves a centre by 0.1 eV, or by 0.3 for an early metal's d and 0.7 for a metal's p."}, "notes": ["Our DFT code projects the states on free atoms' orbitals, made orthogonal by Löwdin's method, and our own script averages over energy, so counts and shares are approximate.", "A shell's centre is the mean energy of the middle 80% of its filled states, over all its element's atoms, and its marks are the means around their 10% and 90% points. Its count includes its share of the bonds, so a formally empty shell has one too.", "What a shell has below the lowest energy that is counted, as in the 2s bands of N, O and F, is left out, so its count can be short.", "Energies are from the valence-band top, and states are counted down to −12 eV. A shell may have gaps between its marks, so its centre is a mean and needn't be a level. Weight in a distant band can pull a mark far out, and the centre too.", "The shares of the highest filled and the lowest empty state are means over any states that are degenerate with them. Those within 0.3 eV can differ, since a flatter band nearby can outweigh that state.", "The rest of the states lies in shells that aren't named, such as most elements' outer s, or in no orbital, as between the atoms. Most metals' empty p shells aren't projected on, so their neighbours' counts and shares take in part of that weight.", "The empty d shell of Ca is projected on for the shares, and not for the counts.", "The d shell of Ca is wide enough to take in part of the neighbours' states, so its weight in the filled states can be too high.", "The remaining notes are on the crystal's structure and ground state.", "The gap in r²SCAN+rVV10 is typically 20 to 30% too narrow, by our tests."], "structure": {"cell": {"a": 20.561, "b": 5.013, "c": 10.651, "beta": 115.81}, "sites": [["Ca", "2a", 0, 0.0121, 0], ["C", "4c", 0.0766, 0.517, 0.9199], ["C", "4c", 0.1001, 0.3854, 0.8168], ["C", "4c", 0.1806, 0.3201, 0.8939], ["C", "4c", 0.2122, 0.1959, 0.8061], ["C", "4c", 0.2255, 0.9084, 0.6684], ["C", "4c", 0.2278, 0.7715, 0.21], ["O", "2b", 0, 0.9851, 0.5], ["O", "4c", 0.064, 0.763, 0.9063], ["O", "4c", 0.0743, 0.3689, 0.0126], ["O", "4c", 0.0872, 0.9511, 0.2351], ["N", "4c", 0.0858, 0.5665, 0.6979], ["N", "4c", 0.1836, 0.9678, 0.7298], ["N", "4c", 0.2205, 0.5866, 0.2977], ["H", "4c", 0.0324, 0.1024, 0.4816], ["H", "4c", 0.0339, 0.6364, 0.6564], ["H", "4c", 0.0692, 0.2021, 0.7764], ["H", "4c", 0.0779, 0.8033, 0.2846], ["H", "4c", 0.0941, 0.1069, 0.2951], ["H", "4c", 0.0928, 0.4735, 0.6183], ["H", "4c", 0.1208, 0.7352, 0.7238], ["H", "4c", 0.1793, 0.5769, 0.3261], ["H", "4c", 0.1856, 0.1873, 0.9791], ["H", "4c", 0.1898, 0.9322, 0.1671], ["H", "4c", 0.2101, 0.5024, 0.9412], ["H", "4c", 0.2182, 0.7405, 0.6002], ["Cl", "4c", 0.0919, 0.4408, 0.4113]], "relaxed_in": "r²SCAN+rVV10", "starting_structure": "a measured one from the Crystallography Open Database"}, "values": {"filled_shells": {"C 2p": {"electrons_per_atom": 2.6, "centre_eV": -5.33, "lower_mark_eV": -9.5, "upper_mark_eV": -0.7}, "O 2p": {"electrons_per_atom": 4.9, "centre_eV": -3.65, "lower_mark_eV": -7.7, "upper_mark_eV": -1.0}, "N 2p": {"electrons_per_atom": 3.7, "centre_eV": -5.84, "lower_mark_eV": -9.8, "upper_mark_eV": -1.6}, "H 1s": {"electrons_per_atom": 0.5, "centre_eV": -6.69, "lower_mark_eV": -9.8, "upper_mark_eV": -3.5}, "Cl 3p": {"electrons_per_atom": 5.7, "centre_eV": -1.68, "lower_mark_eV": -2.4, "upper_mark_eV": -1.5}}, "shares_within_0.3_eV_of_the_valence_band_top_percent": {"C 2p": 87, "N 2p": 5, "O 2p": 4, "H 1s": 2, "Cl 3p": 1, "the rest": 1}, "shares_within_0.3_eV_of_the_conduction_band_bottom_percent": {"C 2p": 50, "N 2p": 19, "O 2p": 11, "H 1s": 7, "Ca 3d": 2, "the rest": 11}, "shares_of_the_highest_filled_state_percent": {"C 2p": 88, "N 2p": 5, "O 2p": 3, "H 1s": 2, "Cl 3p": 1, "the rest": 1}, "shares_of_the_lowest_empty_state_percent": {"C 2p": 43, "N 2p": 13, "O 2p": 12, "H 1s": 12, "Ca 3d": 4, "the rest": 16}}, "ground_state": {"method": "r²SCAN+rVV10", "program": "our DFT code", "energy_above_hull_meV_per_atom": 126, "magnetic_order": "none"}, "run_times": {"this_property": ["Our DFT code, r²SCAN+rVV10 single point with density of states, 2 runs (52 atoms, 75 k-points, 864-point k-mesh for the density of states): 4.3 min each on 16 vCPUs (AMD EPYC).", "Of these, the runs added for the analysis of the shells (methods run: r²SCAN+rVV10) used 70 vCPU-minutes.", "Of these, the runs added for the analysis of the band edges (methods run: r²SCAN+rVV10) used 69 vCPU-minutes.", "A calculation may also rest on runs that weren't added for it."]}}